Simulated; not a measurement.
{"fragment": "Ir(CO)2", "formula": "IrC2O2", "covered_by": "Si*, 24 in the cell, or 15.3 a nm²", "face": "IrSi(011)", "about": "Part of a network of reactions for the thermal atomic layer deposition of IrSi on itself. The slab was cut from the crystal at rev-vdW-DF2's lattice (a = 5.556, b = 3.295, c = 6.265 Å), and is 7.4 Å thick, with its lowest 50% of atoms held and Si outermost. In rev-vdW-DF2 it had the lowest surface energy, by only 1 to 3%, of 38 endings of 9 low-index faces that aren't polar, each in its smallest cell, at chemical potentials midway between those of the film's equilibria with its two neighbouring solids. In rev-vdW-DF2's tests of this slab with Cl, CO and an adatom, a finer k-mesh than the energies' moved an energy of adsorption by up to 0.03 eV (1.6%), and more held layers by 0.07 eV (4.1%), where the percentages are of those energies' mean size.", "method": "Plane-wave PAW DFT in our DFT code. rev-vdW-DF2 made the structures and vibrations, from starts that learned potentials proposed, and r²SCAN+rVV10, optB88-vdW and RPBE are single points on those structures. optB88-vdW is close kin to rev-vdW-DF2, so their agreement shows little. RPBE has no dispersion, so it binds large fragments too weakly, to the slab and to each other. A star marks what is adsorbed. Energies are electronic, with no zero-point energy unless they say so. PET-MAD ran with D3 dispersion. The slab is Ir48Si48, with its lowest 48 atoms held, in a cell of 1.57 nm² by 27.5 Å, with a dipole correction. Its k-mesh is 2×2 shifted for structures and 2×2 shifted for energies, which are extrapolated from a Gaussian smearing of 0.2 eV. Each energy had a search for lower electronic states. rev-vdW-DF2's also tested for a magnet, and the other methods have spin only where it found one. In a bond or a structure the slab's atoms are marked (s) and the layer's (l), and z is from the slab's highest atom under the layer alone. Atoms count as bonded within 1.22 times the sum of their covalent radii plus 0.1 Å, and hollows of different stacking aren't told apart. Wavenumbers are with the slab held still, so by the reduced mass the stretch of a bond to one of its atoms is too low, by up to about half where that atom is much the lighter. The layer is held still too, so the stretch of a heavy atom's bond to one of its light atoms can be several times too low. The layer serves as the surface. Its atoms stay near their places in the lowest arrangement found in which all touch the slab, and none of the slab's moves by over about 1.8 Å. Each energy is taken against that layer alone. Whatever the equation names is added to the whole layer. Whether such a layer would form, or last at a process's temperature, isn't tested here.", "the_layer_alone_in_rev-vdW-DF2": {"copies_by_their_bonds": {"Si to 2 Ir and 1 Si": 7, "Si to 1 Si": 7, "Si to 1 Ir and 1 Si": 6, "Si to 1 Ir and 2 Si": 3, "Si to 2 Ir": 1}, "contacts_of_bonding_length_between_copies": {"Si–Si": 36}}, "known_errors": ["Against 9 binding energies of H, O and small molecules on Ru, Rh and Ir, derived from measurements, the mean absolute error was 0.33 eV (29% of the mean size) in rev-vdW-DF2, 0.49 (43%) in r²SCAN+rVV10, 0.33 (29%) in optB88-vdW and 0.29 (25%) in RPBE. In rev-vdW-DF2, all of them were too strong. RPBE's error is mostly that of NH₃ and two alkanes, which it binds too weakly or not at all. In rev-vdW-DF2, 7 differences between them of over 0.2 eV (0.61 on average) were 25% off, and 100% had the right sign. So rev-vdW-DF2 missed our pass mark (0.2 eV and 25%, with differences under 50% off and 85% right in sign). Trends between faces are barely tested. No measured case had a halogen, a precursor or a large ligand, or was on Mo or a compound.", "In all 26 whole reactions that were checked against tabulated enthalpies (of metal halides, carbonyls and RuO₄), all four methods put the way from the gaseous precursor to the film too far uphill, by a mean 1.6 to 1.9 eV a molecule (47% to 57% of the mean size). Their spread doesn't show this error, and how it's shared among the steps is unknown.", "That check is of clean faces. Among spectators only two values were checked, water's binding among O on Ru and CO's barrier to burning among O on Rh (with 0.44 of a layer, against the measured 0.5), and the mean absolute error was 0.18 eV (20% of the mean size) in rev-vdW-DF2, 0.33 (37%) in r²SCAN+rVV10, 0.18 (21%) in optB88-vdW and 0.27 (30%) in RPBE. These are too few for a pass.", "A lower arrangement may exist. A fragment that is no step's reactant has seldom had such a start.", "Of 161 random states and tops on covered faces, a search twice as long from another seed found one lower by over 0.1 eV for 29 (18%), by 1.12 eV at most, and only a higher one for 25. It found one for 1 of the 2 that had none.", "In 14 random cases with no spin in the narrower cells, VASP's r²SCAN+rVV10 gave the saddles' heights over their two ends within 0.008 eV of this program's on average (1.0% of their mean size), and 0.04 eV at worst."], "search": "The learned potential PET-MAD relaxed 112 starts, and then 96 changes to the lowest. Another learned potential relaxed the lowest again, with more starts. DFT relaxed 4 of the proposed structures.", "reaction": "Ir(solid) + 2 CH4(g) + 2 H2O(g) → Ir(CO)2* + 6 H2(g)", "its_energy_eV": {"covered": {"rev-vdW-DF2": 1.79, "r²SCAN+rVV10": 1.95, "optB88-vdW": 1.5, "RPBE": 2.37, "range": "0.87 eV, 46% of their mean size (0.45 eV without RPBE)", "signs": "agree"}, "clean": {"rev-vdW-DF2": 2.2, "r²SCAN+rVV10": 2.47, "optB88-vdW": 2.04, "RPBE": 2.71}}, "rise_from_the_clean_face_eV": {"rev-vdW-DF2": -0.41, "r²SCAN+rVV10": -0.53, "optB88-vdW": -0.54, "RPBE": -0.34, "range": "0.20 eV, 44% of their mean size (0.13 eV without RPBE)", "signs": "agree"}, "in_rev-vdW-DF2": {"bonded": "Ir to 4 Si", "bonded_on_the_clean_face": "Ir to 4 Ir and 2 Si", "bonds_to_the_slab_Å": {"Ir1–Si(l)": [2.41, 2.47, 2.48, 2.49]}, "own_bonds_Å": {"Ir1–C2": 1.92, "C2–O3": 1.15, "Ir1–C4": 1.93, "C4–O5": 1.15}, "bader_charge_e": -0.79, "bader_charges_e": {"Ir1": -0.49, "C2": 0.96, "O3": -1.1, "C4": 0.95, "O5": -1.11}, "work_function_eV": {"the_layer_alone": 4.74, "with_it": 4.8}, "wavenumbers_cm-1": "50 60 65 82 107 130 142 404 421 430 445 475 489 1990 2022", "structure_Å": "Ir1 0.00 0.00 2.74; C2 0.81 1.11 4.09; O3 1.25 1.81 4.89; C4 -1.03 -1.12 3.93; O5 -1.67 -1.77 4.64; Si(l) 0.97 1.48 0.98; Si(l) 2.00 -1.30 2.10; Si(l) -1.48 1.61 1.73; Si(l) -1.16 -1.16 0.88"}, "doubts": ["Some of these results are doubtful; see the notes after them."], "notes_on_the_results": {"doubts": ["Ir(CO)2* moves distant atoms of the slab or the layer by up to 0.46 Å, so its energy may include a change of the face itself.", "In rev-vdW-DF2 1 of 4 starts of Ir(CO)2* didn't stay as they were. The lowest of those moved an atom of the surface by 1.9 Å, 0.56 eV above the given state.", "The layer itself may not last. In rev-vdW-DF2 a structure of it in which a copy rose out of contact with the slab lay 0.23 eV lower, and was set aside."]}, "run_times": ["a search for a fragment's layers with the learned potential PET-MAD (132 atoms): 5,184 s on 16 vCPUs (AMD EPYC).", "anneals by molecular dynamics, and relaxations with a learned potential, and not DFT (120 atoms): 86 s on one shared H100.", "relaxations with a learned potential, and not DFT, 2 runs (120 to 125 atoms): 2 to 32 s each on one shared H100.", "rev-vdW-DF2 relaxation of a slab in our DFT code, 9 runs (120 to 125 atoms): 141 to 473 s each on 16 vCPUs (AMD EPYC, Intel Xeon).", "rev-vdW-DF2 single point on a slab in our DFT code, with a search for lower electronic states, 4 runs (120 to 125 atoms): 59 to 478 s each on 16 vCPUs (AMD EPYC, Intel Xeon).", "a search for a fragment's poses with the learned potential PET-MAD (125 atoms): 1,327 s on 16 vCPUs (AMD EPYC).", "r²SCAN+rVV10 single point on a slab in our DFT code, with a search for lower electronic states, 2 runs (120 to 125 atoms): 219 to 270 s each on 16 vCPUs (AMD EPYC).", "optB88-vdW single point on a slab in our DFT code, with a search for lower electronic states, 2 runs (120 to 125 atoms): 65 to 71 s each on 16 vCPUs (AMD EPYC, Intel Xeon).", "RPBE single point on a slab in our DFT code, with a search for lower electronic states, 2 runs (120 to 125 atoms): 138 to 157 s each on 16 vCPUs (Intel Xeon).", "rev-vdW-DF2 force constants of an adsorbate by finite differences in our DFT code (125 atoms): 1,820 s on 16 vCPUs (Intel Xeon)."]}